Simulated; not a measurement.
{"material": "amorphous SiO₂/largely crystalline HfO₂ with an oxide layer of 50% Nd and 50% U, at 3.6×10¹⁴ cations/cm²", "family": "thinner and thicker dipole layers between amorphous silica and largely crystalline hafnia", "design": {"dopant": "U", "codopant": "Nd", "share": 50, "cations": 4}, "added_cations_1e14_per_cm2": {"Nd": 1.81, "U": 1.81}, "method": "Learned potentials made this structure. NEP89 quenched the two films, and PET-MAD relaxed them, and then, with every mass set to 25 u, melted the middle of the stack at 5000 K, held it at 3200 K for 4.5 ps, cooled it to 1400 K in 9 ps and then to 100 K, and relaxed it. r²SCAN in our DFT code at 500 eV (PAW, Γ point, dipole correction) then relaxed it for up to 12 steps, towards 0.12 eV/Å. Atoms tagged 0 stayed where the potentials put them, and those tagged 2 moved as one body. The undoped stacks' and crystalline oxides' values were calculated beforehand in our DFT code, with the same PAW files. A threshold shift is the vacuum step of a blank, which is the same stack with a layer of HfO₂, less this stack's. The learned potential is poor for open 4f shells, so it melted La in place of Nd, and only the DFT relaxation tells the two apart. There Nd is trivalent, with its 4f electrons held in the core, so their levels are left out of the gap. The blank's layer has as many cations as this one. What HSE06 adds to the blank is taken from a blank with eight. No cell was tested for whether bonds still join the silica to the hafnia.", "check_against_measurements": "At this dose the method failed its check. With La, Al and Y, mean shifts from the blank were 0.165 V off, where predicting no shift gives 0.166, though the three came out in the measured order. From the stack with no layer, which wasn't the check's zero, they were 0.05 V off. The measured values were interpolated or scaled from other doses, and the other elements and quantities are unchecked at this one. No measured shift was compared for Nd. No measured shift was compared for U.", "limits": "There is no silicon channel, gate metal or fixed charge, and the layer was put at the interface by hand. The potentials have no explicit long-range electrostatics. PET-MAD's energies favour large dipoles more than r²SCAN's do, so it probably exaggerates differences between layers. The slab's free faces can set its gap. The melt's height is fixed by an assumed volume for each oxide, which the added thickness mostly repeats.", "note": "This is one small glass. Its step scatters from glass to glass by 0.6 to 1.2 V, depending on the layer, so only the mean of many is a prediction. A state's shares are as our DFT code divides it among the atoms, and another division would give other shares.", "caution": "Some of these results are doubtful; see the notes after them.", "zero_of_the_shifts": "The blank only adds HfO₂ to HfO₂, which should shift nothing, yet its vacuum step lies 0.21 ± 0.05 V from that of the stack with no layer, for an unknown cause. So the zero of these shifts is unsure by about that much, and those from the blank were mostly more negative than the measured ones.", "threshold_shift_of_all_cells_V": {"mean": -0.228, "standard_error": 0.063, "cells": 125, "mean_from_the_stack_with_no_layer": -0.016}, "r2SCAN": {"vacuum_step_hafnia_less_silica_eV": -1.04, "slab_gap_eV": 1.961, "highest_filled_state_shares": {"O": 0.92, "Si": 0.0, "Hf": 0.06, "U": 0.01, "Nd": 0.01}, "lowest_empty_state_shares": {"O": 0.13, "Si": 0.0, "Hf": 0.01, "U": 0.86, "Nd": 0.0}, "threshold_shift_V": -0.531, "largest_force_left_eV_per_angstrom": 0.101, "dopants": {"Nd": {"effective_coordination_number": 5.65, "oxygen_bond_angstrom": 2.417, "share_of_its_oxygens_on_Si": 0.15, "share_of_its_oxygens_on_Hf": 0.85}, "U": {"effective_coordination_number": 4.23, "oxygen_bond_angstrom": 1.984, "share_of_its_oxygens_on_Si": 0.1, "share_of_its_oxygens_on_Hf": 0.7}}, "Si_O_Si_bridges": 42, "oxygens_on_one_Si": 12, "O_O_bonds": 0}, "structure_from_the_learned_potentials": {"cell_angstrom": [10.5, 10.5, 28.0], "elements": "O O O O O Si Si O O O O O O O Si O O Si O O O Si Si Si Si O O Si O O O Si O Si O O O O O O O Si O O O Si O Si O O Si Si O O Si O Si O O Si Si O O O Si O Si O O Si O Si Hf Hf Hf Hf Hf O O O O Hf O O Hf O Hf Hf Hf O O O O Hf O Hf O O O O O O O O O O O O O O O Hf Hf O Hf O Hf O O O Hf O Hf O O O O Hf O Hf O Hf Hf Hf O O O O O O O O O Hf U O O O O O Nd Nd U O O O O", "tags": "1110111100111110000111101000101100000110110110000100000100101100011000012121212121222121221112221112222122112112122122121111221111112122122122111111111111111", "positions_angstrom": [[3.467, 6.161, 12.886], [2.909, 7.449, 10.433], [1.878, 4.474, 10.025], [6.349, 4.383, 5.679], [7.03, 8.817, 9.387], [6.741, 5.697, 15.866], [1.587, 3.457, 11.269], [0.912, 10.411, 18.205], [3.03, 7.819, 6.031], [0.044, 4.913, 8.409], [10.342, 0.25, 9.9], [7.801, 2.376, 11.888], [6.235, 8.634, 13.816], [7.135, 4.674, 11.054], [3.898, 6.498, 11.342], [4.617, 9.996, 6.2], [5.6, 1.878, 5.685], [1.66, 4.864, 8.466], [2.139, 3.711, 7.433], [2.964, 3.4, 12.13], [7.927, 7.046, 11.216], [7.839, 3.252, 10.567], [2.499, 8.745, 9.413], [7.954, 4.515, 5.943], [6.653, 6.181, 10.672], [3.749, 8.804, 8.38], [10.024, 2.492, 7.365], [2.183, 3.877, 5.812], [7.008, 2.696, 9.334], [4.959, 3.397, 7.758], [2.31, 9.968, 10.471], [10.306, 3.684, 13.789], [3.728, 3.622, 5.382], [8.817, 10.15, 6.079], [9.662, 0.844, 5.347], [1.021, 2.878, 5.217], [1.15, 9.013, 8.378], [1.246, 1.264, 15.573], [6.444, 6.324, 9.08], [2.187, 6.271, 7.87], [0.467, 3.92, 12.308], [4.377, 3.605, 11.388], [5.723, 0.973, 8.158], [9.544, 8.357, 9.747], [5.326, 3.681, 12.726], [6.803, 7.678, 8.23], [1.872, 5.429, 5.404], [10.202, 9.527, 8.862], [5.679, 7.827, 7.061], [9.64, 7.423, 13.756], [5.149, 3.364, 6.131], [10.038, 2.383, 5.737], [9.385, 9.998, 7.58], [8.171, 4.303, 7.558], [5.798, 0.552, 6.576], [4.648, 2.472, 10.263], [9.48, 3.697, 8.307], [8.848, 3.365, 5.197], [0.669, 0.111, 12.477], [4.233, 8.568, 6.866], [8.168, 8.552, 10.565], [9.291, 3.367, 9.88], [7.244, 10.468, 6.196], [8.555, 5.945, 5.426], [9.135, 7.288, 6.146], [1.43, 1.977, 10.702], [5.517, 2.385, 8.888], [8.223, 7.359, 7.505], [0.26, 7.228, 6.324], [1.817, 6.752, 6.359], [8.934, 8.699, 5.344], [1.064, 0.432, 10.954], [0.904, 1.445, 22.367], [4.425, 4.936, 14.203], [3.498, 3.195, 21.282], [7.286, 2.39, 16.904], [8.747, 6.695, 21.259], [2.572, 4.856, 17.344], [2.382, 4.944, 20.986], [5.111, 5.609, 16.214], [7.627, 4.946, 20.974], [1.233, 4.891, 18.846], [4.869, 3.199, 22.755], [7.311, 10.189, 22.792], [6.163, 1.443, 22.378], [3.708, 10.247, 19.129], [3.499, 6.697, 21.279], [7.361, 3.406, 13.518], [8.745, 10.195, 21.258], [2.056, 3.192, 22.803], [6.855, 2.298, 15.015], [0.806, 4.14, 14.988], [1.149, 6.746, 19.329], [6.164, 4.945, 22.375], [10.113, 3.194, 22.734], [0.908, 4.942, 22.369], [3.517, 3.534, 15.07], [9.856, 8.124, 17.043], [10.254, 5.255, 17.556], [4.908, 1.451, 20.797], [4.909, 8.445, 20.795], [7.312, 6.695, 22.79], [2.054, 6.695, 22.796], [9.066, 10.097, 19.149], [7.628, 8.444, 20.971], [10.156, 1.448, 20.777], [8.742, 9.807, 14.751], [5.673, 3.199, 17.842], [10.156, 8.449, 20.779], [8.955, 4.573, 13.792], [3.606, 3.298, 19.238], [6.165, 8.442, 22.374], [4.682, 4.931, 18.364], [7.312, 3.196, 22.792], [0.908, 8.446, 22.366], [3.798, 6.6, 19.154], [3.497, 10.198, 21.278], [4.868, 10.198, 22.75], [6.308, 0.798, 17.725], [2.053, 10.196, 22.799], [2.032, 3.07, 16.309], [8.915, 6.892, 19.222], [4.646, 1.565, 18.6], [4.119, 9.361, 16.558], [10.114, 6.696, 22.733], [4.868, 6.696, 22.755], [7.526, 7.096, 15.772], [4.332, 8.416, 18.516], [0.933, 2.84, 18.144], [0.207, 8.399, 18.789], [6.487, 5.228, 14.268], [8.376, 5.148, 18.487], [8.745, 3.196, 21.259], [10.057, 1.418, 18.615], [2.38, 1.447, 20.984], [10.156, 4.943, 20.781], [8.672, 3.151, 19.031], [2.383, 8.449, 20.986], [4.906, 4.95, 20.796], [8.964, 1.287, 16.971], [10.112, 10.201, 22.732], [7.627, 1.444, 20.98], [9.736, 2.173, 13.968], [10.424, 0.288, 14.298], [7.926, 8.11, 13.665], [2.07, 8.247, 17.527], [6.143, 8.338, 18.139], [1.156, 9.24, 15.135], [5.462, 7.0, 11.449], [7.699, 4.53, 16.544], [0.522, 6.774, 15.781], [7.783, 9.366, 17.171], [2.327, 10.104, 16.628], [4.301, 5.047, 10.625], [3.301, 1.554, 17.092], [8.19, 9.433, 11.883], [6.482, 5.652, 18.514]]}, "structure_after_r2SCAN": {"cell_angstrom": [10.5, 10.5, 28.0], "elements": "O O O O O Si Si O O O O O O O Si O O Si O O O Si Si Si Si O O Si O O O Si O Si O O O O O O O Si O O O Si O Si O O Si Si O O Si O Si O O Si Si O O O Si O Si O O Si O Si Hf Hf Hf Hf Hf O O O O Hf O O Hf O Hf Hf Hf O O O O Hf O Hf O O O O O O O O O O O O O O O Hf Hf O Hf O Hf O O O Hf O Hf O O O O Hf O Hf O Hf Hf Hf O O O O O O O O O Hf U O O O O O Nd Nd U O O O O", "tags": "1110111100111110000111101000101100000110110110000100000100101100011000012121212121222121221112221112222122112112122122121111221111112122122122111111111111111", "positions_angstrom": [[3.323, 6.265, 12.786], [2.849, 7.517, 10.395], [1.886, 4.574, 10.027], [6.349, 4.383, 5.679], [7.02, 8.859, 9.34], [6.534, 6.137, 15.745], [1.56, 3.528, 11.224], [0.708, 10.922, 18.123], [3.03, 7.819, 6.031], [0.044, 4.913, 8.409], [10.311, 0.28, 9.86], [7.71, 2.478, 11.915], [6.133, 8.938, 13.546], [7.138, 4.753, 11.06], [3.832, 6.548, 11.264], [4.617, 9.996, 6.2], [5.6, 1.878, 5.685], [1.66, 4.864, 8.466], [2.139, 3.711, 7.433], [2.924, 3.397, 12.093], [7.851, 7.182, 11.26], [7.807, 3.301, 10.569], [2.485, 8.815, 9.406], [7.954, 4.515, 5.943], [6.629, 6.255, 10.696], [3.749, 8.804, 8.38], [10.024, 2.492, 7.365], [2.183, 3.877, 5.812], [6.979, 2.742, 9.338], [4.959, 3.397, 7.758], [2.262, 10.056, 10.458], [10.167, 4.102, 13.667], [3.728, 3.622, 5.382], [8.817, 10.15, 6.079], [9.662, 0.844, 5.347], [1.021, 2.878, 5.217], [1.15, 9.013, 8.378], [0.976, 1.728, 15.508], [6.451, 6.35, 9.099], [2.187, 6.271, 7.87], [0.447, 4.043, 12.238], [4.333, 3.657, 11.359], [5.723, 0.973, 8.158], [9.533, 8.36, 9.74], [5.269, 3.843, 12.691], [6.803, 7.678, 8.23], [1.872, 5.429, 5.404], [10.202, 9.527, 8.862], [5.679, 7.827, 7.061], [9.56, 7.778, 13.848], [5.149, 3.364, 6.131], [10.038, 2.383, 5.737], [9.385, 9.998, 7.58], [8.171, 4.303, 7.558], [5.798, 0.552, 6.576], [4.627, 2.501, 10.261], [9.48, 3.697, 8.307], [8.848, 3.365, 5.197], [0.575, 0.466, 12.428], [4.233, 8.568, 6.866], [8.15, 8.632, 10.526], [9.262, 3.376, 9.88], [7.244, 10.468, 6.196], [8.555, 5.945, 5.426], [9.135, 7.288, 6.146], [1.387, 2.098, 10.536], [5.503, 2.387, 8.892], [8.223, 7.359, 7.505], [0.26, 7.228, 6.324], [1.817, 6.752, 6.359], [8.934, 8.699, 5.344], [1.024, 0.569, 10.888], [0.634, 2.004, 22.197], [4.345, 5.141, 14.093], [3.228, 3.754, 21.112], [7.108, 2.917, 16.879], [8.476, 7.254, 21.089], [2.282, 5.445, 17.127], [2.112, 5.503, 20.817], [4.892, 5.988, 16.018], [7.357, 5.505, 20.804], [1.034, 5.429, 18.724], [4.599, 3.758, 22.586], [7.041, 10.748, 22.622], [5.893, 2.003, 22.208], [3.486, 10.778, 18.973], [3.229, 7.256, 21.11], [7.328, 3.713, 13.436], [8.474, 10.754, 21.088], [1.785, 3.752, 22.633], [6.656, 2.796, 15.0], [0.618, 4.629, 14.873], [0.912, 7.286, 19.188], [5.893, 5.504, 22.206], [9.843, 3.754, 22.564], [0.638, 5.502, 22.199], [3.344, 3.856, 15.027], [9.585, 8.654, 16.881], [10.026, 5.788, 17.433], [4.638, 2.01, 20.627], [4.639, 9.004, 20.625], [7.042, 7.254, 22.62], [1.784, 7.254, 22.626], [8.804, 10.628, 18.969], [7.358, 9.004, 20.801], [9.885, 2.007, 20.607], [8.539, 10.223, 14.608], [5.492, 3.74, 17.832], [9.886, 9.008, 20.609], [8.856, 5.016, 13.496], [3.3, 3.875, 19.04], [5.895, 9.002, 22.204], [4.442, 5.476, 18.161], [7.041, 3.755, 22.622], [0.637, 9.005, 22.197], [3.589, 7.15, 18.957], [3.226, 10.757, 21.109], [4.597, 10.757, 22.581], [6.073, 1.324, 17.593], [1.783, 10.755, 22.63], [1.795, 3.559, 16.212], [8.676, 7.446, 19.063], [4.42, 2.106, 18.46], [3.906, 9.808, 16.476], [9.844, 7.255, 22.563], [4.598, 7.256, 22.585], [7.23, 7.588, 15.678], [4.264, 8.967, 18.434], [0.696, 3.382, 18.024], [-0.08, 8.919, 18.629], [6.392, 5.611, 14.146], [8.149, 5.702, 18.337], [8.475, 3.755, 21.089], [9.847, 1.93, 18.466], [2.11, 2.006, 20.814], [9.886, 5.502, 20.611], [8.41, 3.668, 18.845], [2.113, 9.008, 20.816], [4.636, 5.509, 20.626], [8.755, 1.76, 16.826], [9.842, 10.76, 22.563], [7.357, 2.004, 20.811], [9.481, 2.639, 13.952], [10.208, 0.723, 14.184], [7.821, 8.397, 13.604], [1.744, 8.726, 17.324], [6.058, 8.943, 18.099], [0.976, 9.73, 14.999], [5.389, 7.045, 11.411], [7.545, 5.016, 16.411], [0.426, 7.242, 15.777], [7.617, 9.96, 16.971], [2.111, 10.58, 16.517], [4.251, 5.09, 10.575], [3.066, 2.016, 16.962], [8.207, 9.607, 11.772], [6.25, 6.238, 18.212]]}, "notes_on_the_results": {"known_limit": "Where our DFT code holds a lanthanide's 4f shell in the core, it uses pslibrary's PAW files with an added f projector. That projector was set by agreement with VASP, so a repeat in VASP isn't wholly independent. "}, "run_times": ["melt and quench of 2 cells with the learned potential PET-MAD, 64 runs (157 atoms): 1,991 to 5,179 s each on 4 vCPUs (AMD EPYC, Intel Xeon).", "r²SCAN relaxation in our DFT code, 126 runs (157 atoms): 367 to 2,082 s each on 16 vCPUs (AMD EPYC, Intel Xeon).", "HSE06 single point in our DFT code, 4 runs (157 atoms): 545 to 947 s each on 16 vCPUs (AMD EPYC)."]}